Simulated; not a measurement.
{"series": "AlI2* + CuI* → AlI3* + Cu*, on the clean faces of conductors", "what_changes": "the face", "about": "These values are gathered from the members' own records, and the series may have further members that aren't given here. A pair of members is compared in the methods that have both. The methods disagree on it if two put it in opposite orders, each by more than any stated margin, and it's otherwise too close to tell if one is within that margin. Signs are counted likewise. A percentage is null where the mean size is within the margin. Agreement between methods doesn't show that they're right.", "quantities": [{"quantity": "the reaction's energy, in eV", "methods_and_checks": ["Plane-wave PAW DFT. rev-vdW-DF2 made the structures and vibrations, from starts that learned potentials proposed, and r²SCAN+rVV10, optB88-vdW and RPBE are single points on those structures. optB88-vdW is close kin to rev-vdW-DF2, so their agreement shows little, and RPBE has no dispersion, so it binds large fragments too weakly. A star marks what is adsorbed. Each fragment is alone in its cell on a clean face, where a film that grows is crowded and rough. Energies are electronic, with no zero-point energy unless they say so. Against 9 binding energies of H, O and small molecules on Ru, Rh and Ir, derived from measurements, the mean absolute error was 0.33 eV (29% of the mean size) in rev-vdW-DF2, 0.49 (43%) in r²SCAN+rVV10, 0.33 (29%) in optB88-vdW and 0.29 (25%) in RPBE. In rev-vdW-DF2, all of them were too strong. RPBE's error is mostly that of NH₃ and two alkanes, which it binds too weakly or not at all. In rev-vdW-DF2, 7 differences between them of over 0.2 eV (0.61 on average) were 25% off, and 100% had the right sign. So rev-vdW-DF2 missed our pass mark (0.2 eV and 25%, with differences under 50% off and 85% right in sign). Trends between faces are barely tested. No measured case had a halogen, a precursor or a large ligand, or was on Mo or a compound. In all 26 whole reactions that were checked against tabulated enthalpies (of metal halides, carbonyls and RuO₄), all four methods put the way from the gaseous precursor to the film too far uphill, by a mean 1.6 to 1.9 eV a molecule (47% to 57% of the mean size). Their spread doesn't show this error, and how it's shared among the steps is unknown."], "members": [{"member": "η₂-CuAl(001)", "rev-vdW-DF2": 0.37, "r²SCAN+rVV10": 0.53, "optB88-vdW": 0.29, "RPBE": 0.33}, {"member": "θ-CuAl₂(001)", "note": "Cu* moves distant atoms of the slab by up to 0.63 Å, so its energy may include a change of the face itself.", "rev-vdW-DF2": 0.34, "r²SCAN+rVV10": 0.28, "optB88-vdW": 0.3, "RPBE": 0.35}, {"member": "θ-CuAl₂(101)", "rev-vdW-DF2": -0.01, "r²SCAN+rVV10": 0.05, "optB88-vdW": -0.04, "RPBE": 0.03}]}, {"quantity": "the barrier, as the rise from the reactants to the highest of them, the top and the products, in eV"}]}